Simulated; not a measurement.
{"formula": "Mg8AgAu2", "space_group": "Immm", "property": "orbital make-up of the electronic states", "method": {"name": "r²SCAN, with Löwdin's projections of the states", "program": "our DFT code", "known_error": "In our tests on 61 crystals, our DFT code and VASP agreed within 0.05 eV on a centre and 1 point on a share nine times in ten, but another choice of orbitals often changes a share by 10 to 60% of itself, and typically moves a centre by 0.1 eV, or by 0.3 for an early metal's d and 0.7 for a metal's p."}, "notes": ["Our DFT code projects the states on free atoms' orbitals, made orthogonal by Löwdin's method, and our own script averages over energy, so counts and shares are approximate.", "A shell's centre is the mean energy of the middle 80% of its filled states, over all its element's atoms, and its marks are the means around their 10% and 90% points. Its count includes its share of the bonds, so a formally empty shell has one too.", "Energies are from the Fermi level, and states are counted down to −12 eV. A shell may have gaps between its marks, so its centre is a mean and needn't be a level. Weight in a distant band can pull a mark far out, and the centre too.", "Densities of states are of both spins, and are converged to about 5%, except beside narrow peaks and in dips. Those at the Fermi level are averaged over about 0.1 eV, so beside a steep edge they take in its tail.", "These states are calculated without spin–orbit coupling, which would split Au 5d."], "caution": "Some of these results are doubtful; see the notes after them.", "structure": {"cell": {"a": 4.504, "b": 7.418, "c": 12.915}, "sites": [["Mg", "4g", 0, 0.3049, 0], ["Mg", "4i", 0, 0, 0.1494], ["Mg", "8l", 0, 0.2198, 0.3407], ["Ag", "2b", 0, 0.5, 0.5], ["Au", "4j", 0.5, 0, 0.3108]], "relaxed_in": "r²SCAN", "starting_structure": "a calculated one from the Alexandria database"}, "values": {"filled_shells": {"Ag 4d": {"electrons_per_atom": 9.9, "centre_eV": -5.35, "lower_mark_eV": -5.7, "upper_mark_eV": -5.0}, "Au 5d": {"electrons_per_atom": 9.8, "centre_eV": -5.24, "lower_mark_eV": -5.7, "upper_mark_eV": -4.7}}, "states_at_the_fermi_level_per_eV_per_atom": 0.32, "mean_states_per_eV_per_atom_in_ranges_from_the_fermi_level": {"−1.5 to 0 eV": 0.34, "−0.3 to 0 eV": 0.33, "0 to 0.3 eV": 0.32, "0 to 1.5 eV": 0.27}, "shares_at_the_fermi_level_percent": {"Au 5d": 2, "Ag 4d": 1, "the rest": 98}, "states_at_the_fermi_level_per_eV_per_atom_of_its_element": {"Ag 4d": 0.023, "Au 5d": 0.032}}, "ground_state": {"method": "r²SCAN", "program": "our DFT code", "energy_above_hull_meV_per_atom": 39, "magnetic_order": "none"}, "notes_on_the_results": {"notes": ["Within 1.5 eV of the Fermi level the density of states, per eV and atom and averaged over about 0.1 eV, is highest (0.37) at −1.25 eV. Within 1.5 eV of the Fermi level it is lowest (0.21) at +0.65 eV.", "The rest of the states lies in shells that aren't named, such as most elements' outer s, or in no orbital, as between the atoms. At the Fermi level it is so large that the named shells are a poor description. Most metals' empty p shells aren't projected on, so their neighbours' counts and shares take in part of that weight."]}, "run_times": {"this_property": ["Our DFT code, r²SCAN single point with density of states (11 atoms, 8×8×8 k-mesh, 16×16×16 k-mesh for the density of states): 45 s on 16 vCPUs (AMD EPYC)."]}}